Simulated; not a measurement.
{"formula": "Ag2ZnSnS4", "space_group": "I-4", "property": "point defect", "of": {"defect": "Mn on Sn's site"}, "method": {"name": "DD-RSH-CAM supercell at one k-point, with the atoms held where r²SCAN left them after a search in PBEsol, and corrected for its size", "program": "VASP 6.6.1, with our DFT code for the band gap and the permittivities, and pydefect 0.10.1 for the correction", "known_error": "Only four levels of V to Ni in semiconductors were checked, which were 0.5 eV from measured ones on average and up to 1.2."}, "notes": ["Charges from +3 to −3 were calculated, in a supercell of 48 atoms whose images lie 10.7 Å apart. There, at one mean-value k-point, away from Γ, VASP relaxed 39 defect structures with PBEsol, and then, with r²SCAN, the best at each charge that the defect held. A relaxation stops, often at its first step in the second functional, once it is predicted to gain under 4 meV more in the first or 8 meV in the second, and that gain is counted. One that runs out of steps may have up to 50 meV left. The size correction (after Kumagai and Oba) uses a static permittivity of 9.5 to 9.9 by axis.", "Where Mn has a partly filled d or f shell, its levels are less sure, since its structures and spins come from semilocal functionals, and a hybrid too can misplace such a shell.", "Only the nearest neighbours are listed, so longer bonds may be left out.", "The remaining notes are on the crystal's structure and ground state.", "r²SCAN puts Cu's and Ag's filled d levels too high, so such a compound's gap is typically 0.6 to 1.1 eV too narrow, and can close."], "caution": "Some of these results are doubtful; see the notes after them.", "structure": {"cell": {"a": 5.818, "c": 10.861}, "sites": [["Ag", "2a", 0, 0, 0], ["Ag", "2c", 0, 0.5, 0.25], ["Zn", "2b", 0, 0, 0.5], ["Sn", "2d", 0, 0.5, 0.75], ["S", "8g", 0.2238, 0.2448, 0.6213]], "relaxed_in": "r²SCAN", "starting_structure": "a calculated one from the Alexandria database"}, "values": {"host_band_gap_eV": 2.12, "stable_charges": [0, -1, -2], "transition_levels": [{"charges": "0/-1", "above_valence_band_eV": 0.61, "below_conduction_band_eV": 1.52}, {"charges": "-1/-2", "above_valence_band_eV": 1.05, "below_conduction_band_eV": 1.07}]}, "ground_state": {"method": "r²SCAN", "program": "our DFT code", "energy_above_hull_meV_per_atom": 0, "magnetic_order": "none"}, "notes_on_the_results": {"notes": ["VASP then ran DD-RSH-CAM on five of the defect's structures and on the perfect cell, with the atoms held. Those are the states that were stable in r²SCAN or might become so, with any other spin that lay lowest in PBEsol but that neither of the two could hold, and the hybrid hasn't tested any other charge. The valence-band top is the perfect cell's highest level, moved by r²SCAN's step from its k-point to the true top, and the gap of 2.1 eV is DD-RSH-CAM's by our DFT code. These values leave out spin–orbit coupling, which hardly changes the ground state's gap. DD-RSH-CAM's share of exact exchange falls from 100% at short range to 15% at long range, which is the inverse of the crystal's electronic permittivity, and is half way between at 0.4 Å.", "As the Fermi level rises through the gap, the defect's charge goes from 0 to −1, then −2. (0/−1) lies 0.61 eV above the valence-band top and 1.52 eV below the conduction-band bottom. (−1/−2) lies 1.05 eV above the valence-band top and 1.07 eV below the conduction-band bottom. No positive state was found to be stable in the gap (though the crossing (+1/0) lies only 0.13 eV inside the valence band).", "Counting from the valence-band top, the study from r²SCAN's energies, in HSE06's gap of 1.6 eV, has (+1/0) at 0.37 eV; (0/−1) at 0.93 eV; (−1/−2) at 1.42 eV. That puts (+1/0) 1.26 eV, (0/−1) 0.70 eV and (−1/−2) 0.21 eV below HSE06's conduction-band bottom.", "At a charge of 0, with three unpaired electrons and 77% of the atoms' spin on one Mn, it has 4 S at 2.28 Å, where Sn had 4 S at 2.42 Å. At a charge of −1, with four unpaired electrons and 88% of the atoms' spin on one Mn, it has 4 S at 2.32 Å, where Sn had 4 S at 2.42 Å. At a charge of −2, with five unpaired electrons and 98% of the atoms' spin on one Mn, it has 4 S at 2.39 Å, where Sn had 4 S at 2.42 Å.", "In DD-RSH-CAM some of the charge is in a band at a charge of +3, so that state is left out.", "At a charge of +1, DD-RSH-CAM leaves a force of 1.5 eV/Å, net of any in the perfect cell, on an atom of a localised state that misses being stable by 0.13 eV, so that state might gain up to some tenths of an eV by relaxing."]}, "run_times": {"this_property": ["Our DFT code, r²SCAN DFPT permittivity and Born charges with their ground state (8 atoms, 128 k-points, 432-point k-mesh for the density and further k-points of its own for the field's response): 83 s on 16 vCPUs (AMD EPYC).", "Our DFT code, RPA@r²SCAN dielectric matrix at one q-point with its ground state (8 atoms, 4 k-points, 767 empty bands, 150 eV screening cutoff): 13 s on 16 vCPUs (AMD EPYC).", "Our DFT code, DD-RSH-CAM single point (8 atoms, 75 k-points): 39 s on 16 vCPUs (AMD EPYC).", "Our DFT code, DD-RSH-CAM's screened stand-in single point with band energies (8 atoms, 75 k-points, bands at 1 k-point): 77 s on 16 vCPUs (AMD EPYC).", "Our DFT code, r²SCAN single point (8 atoms, 4×4×4 k-mesh): 9 s on 4 vCPUs (AMD EPYC).", "Our DFT code, HSE06 single point with band energies (8 atoms, 75 k-points, bands at 1 k-point): 49 s on 16 vCPUs (AMD EPYC).", "Our DFT code, r²SCAN single point with band energies (8 atoms, 5×5×5 k-mesh, bands at 4 k-points): 9 s on 4 vCPUs (AMD EPYC).", "Our DFT code, r²SCAN DFPT Γ-point phonons, permittivity and Born charges with their ground state (8 atoms, 128 k-points, 432-point k-mesh for the density and further k-points of its own for the field's response): 92 s on 16 vCPUs (AMD EPYC).", "pydefect, finite-size charge corrections, 46 runs: 2 to 4 s each on 4 vCPUs, summing to 1.9 min.", "Its runs, timed or not, include those on the perfect crystal, and the semilocal search for the defect's structures."]}}